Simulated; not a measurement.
{"formula": "C3H2N2O3", "space_group": "P2_1/c", "property": "orbital make-up of the electronic states", "method": {"name": "r²SCAN+rVV10, with Löwdin's projections of the states", "program": "our DFT code", "known_error": "In our tests on 61 crystals, our DFT code and VASP agreed within 0.05 eV on a centre and 1 point on a share nine times in ten, but another choice of orbitals often changes a share by 10 to 60% of itself, and typically moves a centre by 0.1 eV, or by 0.3 for an early metal's d and 0.7 for a metal's p."}, "notes": ["Our DFT code projects the states on free atoms' orbitals, made orthogonal by Löwdin's method, and our own script averages over energy, so counts and shares are approximate.", "A shell's centre is the mean energy of the middle 80% of its filled states, over all its element's atoms, and its marks are the means around their 10% and 90% points. Its count includes its share of the bonds, so a formally empty shell has one too.", "Energies are from the valence-band top, and states are counted down to −12 eV. A shell may have gaps between its marks, so its centre is a mean and needn't be a level. Weight in a distant band can pull a mark far out, and the centre too.", "The shares of the highest filled and the lowest empty state are means over any states that are degenerate with them. Those within 0.3 eV can differ, since a flatter band nearby can outweigh that state.", "The rest of the states lies in shells that aren't named, such as most elements' outer s, or in no orbital, as between the atoms.", "The remaining notes are on the crystal's structure and ground state.", "In a crystal of molecules, the gap in r²SCAN+rVV10 was typically 35 to 45% narrower than by G₀W₀ in our tests."], "caution": "Some of these results are doubtful; see the notes after them.", "structure": {"cell": {"a": 4.843, "b": 8.138, "c": 11.535, "beta": 112.84}, "sites": [["C", "4e", 0.028, 0.225, 0.2163], ["C", "4e", 0.1762, 0.2091, 0.3606], ["C", "4e", 0.4672, 0.1349, 0.7901], ["H", "4e", 0.1873, 0.1464, 0.595], ["H", "4e", 0.4117, 0.6884, 0.5149], ["O", "4e", 0.0762, 0.1344, 0.4267], ["O", "4e", 0.2082, 0.6637, 0.3513], ["O", "4e", 0.3242, 0.553, 0.7087], ["N", "4e", 0.2177, 0.1797, 0.6851], ["N", "4e", 0.4347, 0.2043, 0.8944]], "relaxed_in": "r²SCAN+rVV10", "starting_structure": "a calculated one from the Materials Cloud three-dimensional crystals database, as copied in the data set Massive Atomic Diversity"}, "values": {"filled_shells": {"C 2p": {"electrons_per_atom": 1.9, "centre_eV": -6.34, "lower_mark_eV": -10.6, "upper_mark_eV": -3.4}, "H 1s": {"electrons_per_atom": 0.5, "centre_eV": -8.11, "lower_mark_eV": -11.0, "upper_mark_eV": -5.3}, "O 2p": {"electrons_per_atom": 4.6, "centre_eV": -3.14, "lower_mark_eV": -6.5, "upper_mark_eV": -0.6}, "N 2p": {"electrons_per_atom": 3.9, "centre_eV": -5.74, "lower_mark_eV": -10.8, "upper_mark_eV": -0.9}}, "shares_within_0.3_eV_of_the_valence_band_top_percent": {"O 2p": 72, "N 2p": 14, "C 2p": 8, "H 1s": 1, "the rest": 6}, "shares_within_0.3_eV_of_the_conduction_band_bottom_percent": {"C 2p": 52, "O 2p": 41, "N 2p": 4, "the rest": 4}, "shares_of_the_highest_filled_state_percent": {"O 2p": 72, "N 2p": 14, "C 2p": 9, "the rest": 5}, "shares_of_the_lowest_empty_state_percent": {"C 2p": 52, "O 2p": 40, "N 2p": 4, "the rest": 4}}, "ground_state": {"method": "r²SCAN+rVV10", "program": "our DFT code", "energy_above_hull_meV_per_atom": 99, "magnetic_order": "none"}, "notes_on_the_results": {"notes": ["What a shell has below the lowest energy that is counted, as in the 2s bands of N, O and F, is left out, so its count can be short. That limit may run through a band here, so the marks and centres of C 2p, H 1s and N 2p may depend on it."]}, "run_times": {"this_property": ["Our DFT code, r²SCAN+rVV10 single point with density of states (40 atoms, 45 k-points, 504-point k-mesh for the density of states): 54 s on 16 vCPUs (AMD EPYC)."]}}